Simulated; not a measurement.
{"formula": "NaLiMnTe2", "space_group": "P3m1", "property": "band gap", "method": {"name": "HSE06, without phonons or spin–orbit coupling, but for the values that name the coupling", "program": "dft", "known_error": "In our tests on eight chalcogenides of divalent manganese, HSE06 missed the measured gap by 0.3 eV on average, and was about 1 eV too narrow in the one oxide."}, "notes": ["Whether the gap is direct is judged in the zone of the magnetic cell, which is twice as large as the crystal's primitive cell and folds its bands.", "Excitations within a partly filled d shell can absorb light far below this gap.", "That is with the moments along c, and is only an estimate, since a magnet's band edges may be other states in the two methods.", "The remaining notes are on the crystal's structure and ground state.", "A non-collinear magnetic order, of which none was calculated, may be lower.", "r²SCAN+rVV10 can choose the wrong magnetic order, or give one to a crystal that really has none."], "values": {"band_gap_eV": 2.57, "gap_type": "indirect", "least_direct_gap_eV": 2.71, "band_gap_with_spin_orbit_eV": 2.42}, "structure": {"cell": {"a": 4.523, "c": 7.513}, "sites": [["Na", "1a", 0, 0, 0], ["Li", "1b", "1/3", "2/3", 0.3365], ["Mn", "1c", "2/3", "1/3", 0.5923], ["Te", "1b", "1/3", "2/3", 0.7204], ["Te", "1c", "2/3", "1/3", 0.2347]], "relaxed_in": "r²SCAN+rVV10", "starting_structure": "a calculated one, made by putting other elements into a structure from the Materials Project or the Crystallography Open Database and relaxing it with the learned potential PET-OMat"}, "ground_state": {"method": "r²SCAN+rVV10", "program": "dft", "energy_above_hull_meV_per_atom": 0, "band_gap_eV": 1.81, "band_gap_with_spin_orbit_eV": 1.66, "magnetic_order": "antiferromagnetic"}, "notes_on_the_results": {"notes": ["The gap with spin–orbit coupling is HSE06's, less the 0.15 eV that the coupling takes from the gap in r²SCAN+rVV10 on this structure."]}, "run_times": {"this_property": ["HSE06 single point with band energies (10 atoms, 45 k-points, bands at 7 k-points, spin-polarised): 35 s on 16 vCPUs (Intel Xeon 6975P-C)."]}}